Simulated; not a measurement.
{"property": "capture of carriers at a defect's level", "host": "β-Si₃N₄", "formula": "Si3N4", "space_group": "P6_3/m", "defect": "Al on a site of Si next to B on a site of Si", "symbol": "Al_Si–B_Si", "level": "(+1/0)", "series": ["Capture at the levels of Al_Si–B_Si in β-Si₃N₄", "Capture at the (+1/0) level of Al_Si in β-Si₃N₄, alone and with a neighbouring defect", "Capture at the (+1/0) level of B_Si in β-Si₃N₄, alone and with a neighbouring defect"], "method": "Every value is calculated by DFT, and not measured, in our plane-wave PAW DFT code. Each is under its method's name: the screened hybrid HSE06; DD-r²SCAN, which is r²SCAN with a share of 1/ε∞ = 0.248 of unscreened exact exchange; the middle-range hybrid HISS; or plain r²SCAN, whose gap is too narrow. The cell has 168 sites, on r²SCAN's lattice, with one mean-value k-point and smooth cutoffs centred on 480 eV (HSE06 and HISS) and 510 eV (DD-r²SCAN and r²SCAN). Each charge's start came from a search of many sites, shapes and spins in r²SCAN and HSE06, on an earlier build. HSE06 relaxed those starts. To find two states that a downhill path joins, one charge's structure is then given the other charge and relaxed. Each method relaxed both states at those spins, and followed each along the line through the minima, with closed shells kept unpolarised. Lower electronic states were searched for at both minima's structures, and not at the other points. The points take a looser SCF tolerance than the default, which moved a test's energy by under 0.2 meV. Where the carrier leaves its orbital on the defect, the difference of the two curves is extended as a straight line. Levels have Kumagai and Oba's correction (Phys. Rev. B 89, 195205), and count from that method's own band edges. The ions beyond the cell are added, as a second vibration that a point charge displaces, to the relaxation energies, Huang–Rhys factors, light, barriers and cross-sections. Cross-sections follow Alkauskas, Yan and Van de Walle (Phys. Rev. B 90, 075202), on each method's anharmonic curves. All take HSE06's electron–phonon coupling with the bands within 26 meV of the edge, uncorrected for the cell's charge, and a point charge's Sommerfeld factor at HSE06's harmonic mean mass. That analysis is by our own code. There is no spin–orbit coupling, dispersion term, vibrational entropy or narrowing of the gap by vibrations.", "lab_check": {"result": "This kind missed most of the marks that were set before it was compared with measurements. Only its levels passed. The figures are HSE06's, mostly for Si, Ge and GaN, and no gate oxide or silicon nitride was checked.", "levels": "Passed in HSE06 and DD-r²SCAN, and missed in the other two. 55 of 57 were found, and missed by 0.13 eV on average (10% of the gap), and by up to 0.67. DD-r²SCAN's missed by 0.13, HISS's by 0.18 and r²SCAN's by 0.28. Differences within a host missed by 0.14 eV, which is 90% of their mean size, though those over 0.2 eV had the right sign in 93% of pairs. The only three in oxides (Ga₂O₃ and ZnO) were all about 0.4 eV too shallow (34 to 71% of their depth). HSE06's gaps of GaN and AlN are 8% too narrow, and the other hybrids' 5 to 16% too wide. Oxides' gaps may be further off.", "relaxation_energies": "Missed. 20 were too large by 0.17 eV on average (53% of the measured mean), as an offset and not a factor, and the other hybrids' were larger still. In GaN about 0.07 eV of that comes from how the measured ones are defined. Changes within a host were good to 28%, and those over 0.1 eV had the right sign in 96% of pairs. Ten phonon energies were 37% too low, largely as they leave out the ions beyond the cell.", "light": "Missed. All 16 energies were too low, by 0.45 eV on average (17%; DD-r²SCAN's missed by 12% and HISS's by 11%) and by up to 1.3 in ZnO, though changes over 0.2 eV within a host all had the right sign. Ten widths in GaN were within 11% on average, but their order was unreliable.", "cross_sections": "Missed badly. 30 of 44 got a value. The 16 that release under three times their relaxation energy were off by a median factor of 10, and by up to 10⁵. The other 14 were off by a median factor of about 6,000, and by up to 10¹⁰ or more, nearly all too low, as were all 7 at attractive centres.", "barriers": "Missed. The cross-sections' own had a value for only 11, which missed by 0.02 eV on average, or as much as their size. Of the 16 classical barriers on the curves, 8 were under 0.1 eV, and the rest were 0.12 to 2.3 eV. So a high barrier or a small cross-section here doesn't show that the real capture is slow."}, "known_error": "A random sample, of 69 levels of 25 defects, was repeated in HSE06 in a cell about twice as large, at one k-point. In gaps over 2 eV the levels moved by 0.3% of the gap on average, the relaxation energies by 1.5% of their mean and the barriers by 5% of theirs. In narrower gaps those were 1.3%, 7% and 27%, the last mostly in a few cases. Cross-sections typically moved under twofold, but at worst by over 10⁵ (in Ge). By the later, fuller set of those repeats, about one in nine distances between the minima, and one in seven Huang–Rhys factors, moved by 10% or more. Searching 26 crossings in all coordinates changed their barriers by about 20% of their mean, and lowered 5 by over 0.1 eV. In a small cell, VASP's HSE06 repeated 172 sums of the two relaxation energies to 0.3% of their mean in the wider gaps, and to 0.5% in the narrower. In one more it ended in another electronic state, and was 55% higher. A barrier that rests on an extended curve is rough. Searching 61 defects again, with three times the random moves, found a lower state at 7 of their 183 stable charges (4%).", "definitions": "Q is the mass-weighted distance along the straight line from the higher charge's minimum (x = 0) to the lower's (x = 1). A charge's relaxation energy is its energy at the other's structure above its own minimum. Its phonon energy is from the cell's curvature along Q about that minimum, and its Huang–Rhys factor counts the phonons in its relaxation. A barrier on the curves is the least classical energy at which the two states meet, with the carrier at its band's edge. Tunnelling or a crossing off the line can make a real activation energy far lower, and a repulsive centre's field adds to it. Marcus's is (released − λ)²/4λ, for the mean relaxation energy λ, where the two are within twofold. A capture is inverted if it releases more than the final charge's relaxation energy. Light's energies are vertical ones, between the level and that band's edge. They're given where they lie in the gap and both charges keep the carrier on the defect, and don't show that it glows. A width is at half height, for a Gaussian. It takes one vibration along the line for all those in the cell, and so is narrower than they would give wherever soft and stiff ones both take part. A cross-section is for direct capture by many phonons alone, into one final structure, and is the coefficient over √(3kT/m), with the density-of-states mass. It leaves out capture through excited or hydrogen-like states, other vibrations, Auger capture and light, so a real one can be far larger. The carrier is taken to be in its band, though many oxides trap holes by themselves. A host's atom between the sites, with an empty site beside it, has sometimes just swung aside by about 1 Å, with its bonds whole. A small v is a vacancy.", "notes_with_values_in_HSE06_unless_they_name_another_method": ["Some of these results are doubtful; see the notes after them."], "band_gap_eV": {"HSE06": 5.77, "DD-r²SCAN": 6.95, "HISS": 6.62, "r²SCAN": 4.99}, "level_above_valence_band_eV": {"HSE06": 0.2, "DD-r²SCAN": 0.71, "HISS": 0.58, "r²SCAN": -0.36}, "distance_between_the_minima_u½Å": {"HSE06": 1.33, "DD-r²SCAN": 1.35, "HISS": 1.38, "r²SCAN": 1.22}, "longest_move_of_an_atom_Å": {"HSE06": 0.13, "DD-r²SCAN": 0.13, "HISS": 0.13, "r²SCAN": 0.13}, "part_of_each_relaxation_energy_from_ions_beyond_the_cell_eV": 0.21, "states": [{"charge": 1, "net_spin_μB": 1, "structure_in_HSE06": "One Al lies on a 4-fold site of Si, with 4 N at 1.79 to 2.17 Å. One B lies 0.71 Å from a 4-fold site of Si, with 3 N at 1.45 to 1.49 Å. Those two atoms are 2.86 Å apart. Of the host's other atoms, these have drawn together: N–N from 2.91 to 1.41 Å.", "relaxation_is_a_rough_one_from_an_extended_curve_in": "HSE06, DD-r²SCAN and r²SCAN", "relaxation_energy_eV": {"HSE06": 1.0, "DD-r²SCAN": 1.05, "HISS": 1.1, "r²SCAN": 0.72}, "phonon_energy_meV": {"HSE06": 62, "DD-r²SCAN": 64, "HISS": 65, "r²SCAN": 53}, "Huang_Rhys_factor": {"HSE06": 14.0, "DD-r²SCAN": 15.0, "HISS": 15.0, "r²SCAN": 11.0}}, {"charge": 0, "net_spin_μB": 0, "structure_in_HSE06": "One Al lies on a 4-fold site of Si, with 4 N at 1.81 to 2.00 Å. One B lies 0.68 Å from a 4-fold site of Si, with 3 N at 1.45 to 1.50 Å. Those two atoms are 2.83 Å apart. Of the host's other atoms, these have drawn together: N–N from 2.91 to 1.55 Å.", "relaxation_energy_eV": {"HSE06": 1.14, "DD-r²SCAN": 1.21, "HISS": 1.26, "r²SCAN": 0.98}, "phonon_energy_meV": {"HSE06": 67, "DD-r²SCAN": 69, "HISS": 70, "r²SCAN": 66}, "Huang_Rhys_factor": {"HSE06": 16.0, "DD-r²SCAN": 16.0, "HISS": 17.0, "r²SCAN": 13.0}}], "electron_capture": {"reaction": "Al_Si–B_Si(+1) + e⁻ → Al_Si–B_Si(0)", "centre": "attractive", "energy_released_eV": {"HSE06": 5.57, "DD-r²SCAN": 6.24, "HISS": 6.04, "r²SCAN": 5.35}, "barrier_on_the_curves_eV": {"HSE06": "over 2.5", "DD-r²SCAN": "over 2.5", "HISS": "over 2.5", "r²SCAN": "over 2.5"}, "Marcus's_barrier_eV": {"HSE06": "over 2.5", "DD-r²SCAN": "over 2.5", "HISS": "over 2.5", "r²SCAN": "over 2.5"}, "emitted_light_eV": {"HSE06": 4.42, "DD-r²SCAN": 5.03, "HISS": 4.78, "r²SCAN": 4.36}, "its_width_at_0_K_eV": {"HSE06": 0.71, "DD-r²SCAN": 0.73, "HISS": 0.75, "r²SCAN": 0.71}, "doubts_on_the_cross_section": "In HSE06 the capture releases over three times its relaxation energy, where one vibration gives far too little, and other routes usually take over. An attractive centre often captures much faster through its hydrogen-like states.", "direct_multiphonon_cross_section_at_300_K_cm²": {"HSE06": "under 1e-24", "DD-r²SCAN": "under 1e-24", "HISS": "under 1e-24", "r²SCAN": "under 1e-24"}, "in_HSE06": {"coupling_eV_per_u½Å": 0.0082, "coupling_taken_at": "Al_Si–B_Si(+1)", "Sommerfeld_factor_at_300_K": 14.0}}, "hole_capture": {"reaction": "Al_Si–B_Si(0) + h⁺ → Al_Si–B_Si(+1)", "centre": "neutral", "energy_released_eV": {"HSE06": 0.2, "DD-r²SCAN": 0.71, "HISS": 0.58, "r²SCAN": -0.36}, "barrier_rests_on_an_extended_curve_in": "HSE06, DD-r²SCAN and r²SCAN", "barrier_on_the_curves_eV": {"DD-r²SCAN": 0.03, "HISS": 0.07}, "Marcus's_barrier_eV": {"HSE06": 0.18, "DD-r²SCAN": 0.04, "HISS": 0.08, "r²SCAN": 0.43}, "absorbed_light_that_frees_the_carrier_eV": {"HSE06": 1.34, "DD-r²SCAN": 1.92, "HISS": 1.85, "r²SCAN": 0.62}, "direct_multiphonon_cross_section_at_300_K_cm²": {"HSE06": 8.5e-19, "DD-r²SCAN": 9.5e-17, "HISS": 3e-17, "r²SCAN": 8.7e-24}, "its_range_among_the_hybrids_in_decades": 2.0, "in_HSE06": {"coupling_eV_per_u½Å": 0.0079, "coupling_taken_at": "Al_Si–B_Si(+1)", "Sommerfeld_factor_at_300_K": 1.0, "coefficient_at_300_K_cm³_per_s": 9.8e-12, "cross_section_cm²": {"150 K": 4.6e-19, "450 K": 1.8e-18}, "its_activation_energy_near_300_K_eV": 0.04}}, "agreement_between_methods": {"the_level_lies": {"in the gap's lower half": "HSE06, DD-r²SCAN and HISS", "outside the gap": "r²SCAN"}, "the_lower_barrier_on_the_curves_is": {"the hole's": "HSE06, DD-r²SCAN, HISS and r²SCAN"}, "the_electron's_capture_is": {"inverted": "HSE06, DD-r²SCAN, HISS and r²SCAN"}, "the_hole's_capture_is": {"not inverted": "HSE06, DD-r²SCAN, HISS and r²SCAN"}, "range_of_λ_among_the_hybrids_as_percent_of_its_mean": 10}, "atoms_in_HSE06": {"orbital_that_takes_the_carrier": "By Löwdin's projections at x = 0.5 and one k-point, which can make like atoms differ, it has 56% on N7 (mostly p), 12% on N6 (mostly p) and 8% on N8 (mostly p), and 4% on the half of the atoms that is furthest from the defect.", "bonds_and_near_distances_that_change_most_Å_from_+1_to_0": ["N6–Al1 2.168 → 2.002", "N6–N7 1.405 → 1.554", "Si4–N7 1.902 → 1.791", "Si3–N7 1.888 → 1.783", "Si1–N6 1.912 → 1.865", "Si2–N6 1.907 → 1.863"], "columns": "atom | place at x = 0, in Å from the defect's middle | move to x = 1, in Å | moments at x = 0 and 1, in μB | Bader charges likewise", "nearest_atoms": ["Al1 | 0.25 -0.12 -1.40 | 0.07 -0.05 0.02 | 0.03 0.00 | 2.49 2.50", "B1 | -0.25 0.12 1.40 | 0.02 -0.01 -0.01 | 0.01 0.00 | 2.28 2.29", "N1 | 0.14 0.78 0.17 | -0.02 0.01 -0.01 | 0.01 0.00 | -2.36 -2.36", "N2 | -1.02 -1.14 1.36 | -0.02 0.01 0.00 | 0.01 0.00 | -2.34 -2.35", "N3 | 0.13 0.72 2.71 | 0.01 0.00 0.00 | 0.00 0.00 | -2.35 -2.35", "N4 | -1.07 -1.33 -1.55 | -0.01 0.02 0.00 | 0.01 0.00 | -2.40 -2.40", "N5 | 0.39 0.75 -3.01 | 0.00 -0.01 0.01 | 0.01 0.00 | -2.40 -2.40", "N6 | 1.93 -1.39 -0.86 | -0.05 0.05 -0.06 | 0.18 0.00 | -1.43 -1.66", "N7 | 2.03 -1.47 0.54 | -0.08 0.05 0.09 | 0.55 0.00 | -1.08 -1.54", "Si1 | 3.50 -0.53 -1.51 | -0.04 -0.03 0.01 | 0.02 0.00 | 3.15 3.16", "Si2 | 1.55 -3.14 -1.51 | 0.02 0.06 0.01 | 0.01 0.00 | 3.16 3.16", "Si3 | 1.54 -3.14 1.27 | 0.04 0.09 -0.02 | 0.02 0.00 | 3.16 3.18", "Si4 | 3.51 -0.52 1.27 | -0.10 -0.06 -0.02 | 0.02 0.00 | 3.16 3.17", "N8 | 3.15 -3.72 1.33 | 0.00 -0.05 0.01 | 0.06 0.00 | -2.36 -2.40"]}, "curves_in_HSE06": {"columns": "x | Q in u½Å | the cell's energy in eV above its own minimum, of Al_Si–B_Si(+1) | of Al_Si–B_Si(0). Brackets mark a point that the curve leaves out, as one charge's electrons are changing their state there or before it, and a dash one that wasn't obtained.", "points": ["-1.63 | -2.18 | 2.625 | 6.533", "-1.23 | -1.64 | 1.419 | 4.645", "-0.83 | -1.10 | 0.616 | 3.111", "-0.42 | -0.56 | 0.153 | 1.882", "0.00 | 0.00 | 0.000 | 0.936", "0.25 | 0.33 | 0.050 | 0.529", "0.50 | 0.67 | 0.193 | 0.236", "0.75 | 1.00 | (0.395) | 0.059", "1.00 | 1.33 | (0.380) | 0.000", "1.38 | 1.85 | (0.512) | 0.143", "1.78 | 2.38 | (0.961) | 0.606", "2.19 | 2.91 | (1.747) | 1.407", "2.60 | 3.47 | (2.931) | 2.605"]}, "host_crystal": {"primitive_cell_Å": ["0.0000 0.0000 -2.9061", "3.8027 -6.5865 0.0000", "-7.6055 0.0000 0.0000"], "supercell_matrix": [[0, 2, 1], [0, 1, -1], [-4, -1, 0]], "nearest_image_Å": 13.2, "means_over_directions_in_r²SCAN": {"optical_permittivity": 4.02, "static_permittivity": 7.75, "mean_longitudinal_optical_phonon_meV": 130}, "masses_of_one_band_and_valley_in_HSE06": {"electron": {"density_of_states": 0.71, "harmonic_mean": 0.47}, "hole": {"density_of_states": 1.0, "harmonic_mean": 0.96}}}, "notes_on_the_results": {"notes_with_values_in_HSE06_unless_they_name_another_method": ["In r²SCAN the level lies outside the gap, so one of the two charges would give up its carrier to a band."]}, "run_times": ["HSE06 relaxation and search for lower electronic states in our DFT code, 3 runs (168 atoms): 18 to 23 s each on one H100.", "HSE06 in our DFT code: both charges' relaxations, the points of both curves, and the searches for lower electronic states (168 atoms): 155 s on one H100.", "HSE06 relaxation of the perfect supercell, and band edges in the primitive cell, in our DFT code (168 atoms): 27 s on one H200.", "HSE06 electron–phonon couplings with the band edges in our DFT code (168 atoms): 74 s on one H100.", "DD-r²SCAN in our DFT code: both charges' relaxations, the points of both curves, and the searches for lower electronic states (168 atoms): 174 s on one H100.", "DD-r²SCAN relaxation of the perfect supercell, and band edges in the primitive cell, in our DFT code (168 atoms): 17 s on one H200.", "HISS in our DFT code: both charges' relaxations, the points of both curves, and the searches for lower electronic states (168 atoms): 181 s on one H100.", "HISS relaxation of the perfect supercell, and band edges in the primitive cell, in our DFT code (168 atoms): 37 s on one H200.", "r²SCAN in our DFT code: both charges' relaxations, the points of both curves, and the searches for lower electronic states (168 atoms): 501 s on 32 vCPUs (Intel Xeon 6975P-C).", "r²SCAN relaxation of the perfect supercell, and band edges in the primitive cell, in our DFT code (168 atoms): 12 s on 32 vCPUs (AMD EPYC)."]}